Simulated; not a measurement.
{"formula": "Ti4Al2ON", "space_group": "P-3m1", "property": "optical response and colour of a metal", "method": {"name": "r²SCAN", "program": "dft", "known_error": "In our tests on 21 metals, its reflectance near 633 nm missed the measured one by 4 percentage points in the median, but by 19 to 28 in copper, TiN and AuAl₂, and in an earlier test by 38 in VN."}, "notes": ["The spectrum is that of independent particles, without local fields or spin–orbit coupling. The free electrons' damping isn't calculated, but taken as 0.1 eV. The transitions between bands are smeared by 0.1 eV, and their lifetimes, which would smooth peaks and dips, are left out.", "A reflectance is a flat surface's at normal incidence, and the colour is that of its mirror reflection in daylight. They and ε are means over polarisations. The film is free-standing and has that mean ε, and the sunlight is AM1.5G. The sphere is far smaller than the wavelength, and a value for a range is a mean over photon energy. The dip is the lowest clear local minimum from 390 to 750 nm, and its place is only rough.", "The lowest plasmon is taken as the first energy at which ε₁ rises through zero with an ε₂ under 2, or under 5 if that zero is sharp. The strongest peak of energy loss can lie far higher. Over 8 eV ε₁ often grazes zero, so the plasmon can be many eV wide, and another zero could have counted. Its energy hasn't been tested against measurement."], "values": {"unscreened_plasma_energy_of_free_electrons_eV": 3.06, "least_unscreened_plasma_energy_over_polarisations_eV": 2.21, "polarisation_of_plasmon_and_onset": "across c", "lowest_plasmon_eV": 15.3, "interband_onset_eV": null, "reflectance_percent": {"450 nm": 50, "550 nm": 52, "633 nm": 53, "650 nm": 54}, "permittivity_at_633_nm": {"ε1": 3.3, "ε2": 20}, "dip_in_reflectance": {"wavelength_nm": 580, "reflectance_percent": 49}, "interband_ε2": {"0.5 eV": 46, "0.75 eV": 29, "1 eV": 26, "1.25 eV": 23, "1.5 eV": 27, "2 eV": 19, "3 eV": 13, "5 eV": 12}, "colour_CIELAB": {"L*": 77, "a*": -2, "b*": 1, "C*": 3}, "sunlight_absorbed_by_an_opaque_piece_percent": 46, "daylight_through_a_10_nm_film_percent": 22, "width_of_hyperbolic_range_eV": 0.0, "absorption_of_a_small_sphere_in_water_um2_per_um3": {"400 to 700 nm": 15, "700 to 1350 nm": 4.9}, "mean_interband_ε2_from_800_to_2500_nm": 29}, "structure": {"cell": {"a": 2.94, "c": 13.845}, "sites": [["Ti", "2d", "1/3", "2/3", 0.0939], ["Ti", "2d", "1/3", "2/3", 0.415], ["Al", "2d", "1/3", "2/3", 0.7481], ["O", "1a", 0, 0, 0], ["N", "1b", 0, 0, 0.5]], "relaxed_in": "r²SCAN", "starting_structure": "a calculated one, made by putting other elements into a structure from the Materials Project or the Crystallography Open Database and relaxing it with the learned potential PET-OMat"}, "ground_state": {"method": "r²SCAN", "program": "dft", "energy_above_hull_meV_per_atom": 38, "magnetic_order": "none"}, "notes_on_the_results": {"notes": ["The free electrons' plasma energy is 3.06 eV (3.4 across c and 2.2 along c). The plasmon is given for light polarised across c, where the crystal conducts best. That polarisation's ε₁ first rises through zero at 0.84 eV, but with an ε₂ of 27 that is too damped to count as a plasmon. The lowest zero that is sharp, or has little loss, is the plasmon at 15.30 eV.", "Up to 8 eV, the mean ε₂ of the transitions between bands has a local peak of 13 at 5.2 eV. For light polarised across c, the ε₂ of the transitions between bands is already over 1 at 0.3 eV, the lowest energy that is looked at, so no onset is given. A clear window, in which it stays under 1 just above the plasmon, is looked for only where the plasmon lies under 5 eV.", "At 633 nm, by axis, ε is 6.7 + 24i across c and −3.5 + 14i along c.", "Between 0.5 and 5 eV, a small sphere of it in water absorbs with its most prominent peak at 3.53 eV, where its cross-section for each volume is 38 μm² per μm³ and ε is −0.61 + 8.6i for the polarisation that absorbs most. The sphere's plasmon needs ε₁ near −3.5 and a small ε₂.", "From 2.65 eV to 3.22 eV, ε₁ is negative for one polarisation and positive for another, and that is the widest of several such stretches. But to count as hyperbolic it has to be larger in size than ε₂ in both, and no such range is 0.05 eV wide. Within that stretch it comes nearest at 2.86 eV, where ε is −3.3 + 15i across c and 3.1 + 14i along c."]}, "run_times": {"this_property": ["r²SCAN single point with independent-particle optics (8 atoms, 900 k-points, 88 bands, k·p interpolation between the k-points): 64 s on 4 vCPUs (AMD EPYC)."]}}